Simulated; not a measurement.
{"formula": "La4BiSeS2", "space_group": "P2/m", "property": "electric field gradients and quadrupole couplings", "method": {"name": "r²SCAN+rVV10", "program": "dft", "known_error": "In our tests on 74 crystals, 83 quadrupole couplings of various elements lay typically 10% from the measured ones, and within 25% four times in five, though small ones can be far off."}, "notes": ["The gradients are for atoms at rest. Vzz is the tensor's principal value of largest size. A coupling is the size of eQVzz/h, for the isotope's tabulated quadrupole moment Q (Stone, IAEA, INDC(NDS)-0833, 2021, and for Bi arXiv:2503.19488). A site's number counts its element's sites in the structure's order. The gradients are calculated with harder PAW data than usual, which can change the gradients at elements other than Bi by about a tenth.", "Spin–orbit coupling is left out, which can move the gradients at and beside Bi. In our tests it moved some heavy elements' by next to nothing, and Bi's in Bi₂Se₃ by over half."], "caution": "Some of these results are doubtful; see the notes after them.", "values": {"sites": {"La1": {"Vzz_1e21_V_per_m2": -4.37, "asymmetry": 0.34, "isotope": "139La", "quadrupole_coupling_size_MHz": 21.8, "highest_NQR_line_MHz": 4.61}, "La2": {"Vzz_1e21_V_per_m2": 4.17, "asymmetry": 0.22, "isotope": "139La", "quadrupole_coupling_size_MHz": 20.8, "highest_NQR_line_MHz": 4.43}, "Bi": {"Vzz_1e21_V_per_m2": -2.09, "asymmetry": 0.37, "Vzz_axis": "at 24° to its shortest bond (to La)", "isotope": "209Bi", "quadrupole_coupling_size_MHz": 21.3, "highest_NQR_line_MHz": 3.51}, "Se": {"Vzz_1e21_V_per_m2": -2.09, "asymmetry": 0.75}, "S1": {"Vzz_1e21_V_per_m2": -0.85, "asymmetry": 0.11, "isotope": "33S", "quadrupole_coupling_size_MHz": 1.42, "highest_NQR_line_MHz": 0.712}, "S2": {"Vzz_1e21_V_per_m2": -0.43, "asymmetry": 0.36, "isotope": "33S", "quadrupole_coupling_size_MHz": 0.73, "highest_NQR_line_MHz": 0.373}}}, "structure": {"cell": {"a": 7.461, "b": 4.31, "c": 7.544, "beta": 109.28}, "sites": [["La", "2m", 0.2512, 0, 0.729], ["La", "2n", 0.2678, 0.5, 0.2776], ["Bi", "1a", 0, 0, 0], ["Se", "1e", 0.5, 0.5, 0], ["S", "1f", 0, 0.5, 0.5], ["S", "1g", 0.5, 0, 0.5]], "relaxed_in": "r²SCAN+rVV10", "starting_structure": "a calculated one from the Alexandria database"}, "ground_state": {"method": "r²SCAN+rVV10", "program": "dft", "energy_above_hull_meV_per_atom": 44, "magnetic_order": "none"}, "notes_on_the_results": {"notes": ["At Bi, a coarser mesh of k-points changes the gradient by 10%.", "By Löwdin's projections, Bi's p orbital along the axis of Vzz holds 1.28 electrons, and the two across it 1.27 each on average. These counts move charge from anions to cations, so they compare only between sites with like neighbours, and to about 0.03 electron. In our tests an imbalance of under 0.2 electron followed the gradient poorly.", "At La1, La2, Se, S1 and S2, a coarser mesh of k-points may change the gradient by up to a quarter, or by 0.04 × 10²¹ V/m² where it is small."]}, "run_times": {"this_property": ["r²SCAN+rVV10 single point with electric field gradients, 2 runs (8 atoms, 800 eV cutoff): 58 s (864 k-points) and 1.9 min (1,760 k-points) on 16 vCPUs (AMD EPYC).", "r²SCAN+rVV10 single point (8 atoms, 384 k-points): 16 s on 16 vCPUs (AMD EPYC).", "Together these used 49 vCPU-minutes."]}}